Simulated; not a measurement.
{"formula": "Sr2UPuN4", "space_group": "P2/m", "property": "magnetic ground state among collinear orders", "method": {"name": "r²SCAN", "program": "dft", "known_error": "On compounds of Ce, Yb and the actinides in our tests, it told rightly whether a magnet has a net moment or is an antiferromagnet in 29 of 41, and gave moments to 30 of 43 that have no magnetic order."}, "notes": ["The moments are spins alone, and a site's is that within a sphere whose radius is about 0.4 of its atom's shortest bond.", "A label such as Sr2 counts that element's sites, in the structure's order.", "The values with spin–orbit coupling rest on a further run, with no atom moved and the spins started along c. All the others leave it out. A small change in an actinide's spin doesn't show that the coupling matters little.", "The polarisation is averaged over about 0.1 eV.", "A partly filled 5f shell has several states in r²SCAN, and a calculation can end in one that is up to 0.1 eV per atom above the lowest, with another gap and another ranking of the magnetic orders. In our tests, r²SCAN's volumes for metals with moments on uranium, plutonium or americium ran from 6% too small to 15% too large. In our tests against measurement, r²SCAN bound U₂N₃ too strongly, by 0.12 to 0.15 eV per atom, though it had UN's formation energy right.", "The moments on uranium and plutonium are the spins alone, without the orbital moment, which opposes the spin and is usually as large or larger. The real moments on uranium and plutonium, and their order, may be quite different, and in many such metals they vanish. With five 5f electrons plutonium's real moment is about 1 μB at most, and with six it is zero, so a larger spin here doesn't mean a larger real moment.", "r²SCAN can give a metal moments that are too large, or that the real one lacks, and can choose the wrong order."], "caution": "Some of these results are doubtful; see the notes after them.", "values": {"magnetic_order": "ferromagnetic", "kind_of_order_is_decided_in_this_method": false, "net_moment_μB_per_formula_unit": 5.99, "magnetisation_T": 0.53, "site_moments_μB": {"Sr2": 0.04, "U": 1.04, "Pu": 4.2, "N1": -0.1, "N2": -0.12}, "spin_polarisation_at_fermi_level_percent": 89, "with_spin_orbit": {"sizes_of_spin_moments_μB": {"U": 0.95, "Pu": 3.99}, "net_spin_moment_μB_per_formula_unit": 5.73}, "without_it_on_the_same_k_points": {"sizes_of_spin_moments_μB": {"U": 1.04, "Pu": 4.2}, "net_spin_moment_μB_per_formula_unit": 5.98}, "list_of_orders": [{"order": "parallel spins", "energy_meV_per_magnetic_atom": 0}, {"order": "spins opposed in none of the Pu–U pairs at 3.58 Å, none of the U–U pairs at 3.60 Å and half at 6.29 Å", "energy_meV_per_magnetic_atom": 3.8}, {"order": "spins opposed in none of the Pu–U pairs at 3.58 Å, none of the U–U pairs at 3.60 Å and all at 6.29 Å", "energy_meV_per_magnetic_atom": 8.4}, {"order": "Pu opposed to U (spins opposed in all of the Pu–U pairs at 3.58 Å, none of the U–U pairs at 3.60 Å and none at 6.29 Å) (0.8 μB on U)", "energy_meV_per_magnetic_atom": 39}]}, "structure": {"cell": {"a": 6.199, "b": 3.598, "c": 6.291, "beta": 108.73}, "sites": [["Sr", "1a", 0, 0, 0], ["Sr", "1e", 0.5, 0.5, 0], ["U", "1f", 0, 0.5, 0.5], ["Pu", "1g", 0.5, 0, 0.5], ["N", "2m", 0.2224, 0, 0.701], ["N", "2n", 0.2427, 0.5, 0.2994]], "relaxed_in": "r²SCAN", "starting_structure": "a calculated one from the Alexandria database"}, "ground_state": {"method": "r²SCAN", "program": "dft", "energy_above_hull_meV_per_atom": 7}, "notes_on_the_results": {"notes": ["By their coarse meshes of k-points, the list's energies can be several meV off.", "The magnetic order is undecided, since the lowest states are too close to rank with confidence. One of them has opposed spins and no net moment, and the values are for another.", "This is the lowest state found from 13 collinear starts. The list's distances and energies, per U or Pu atom, are from rougher runs with fewer k-points, on the structure relaxed from parallel spins. With the full k-points, and relaxed only where that promised a gain, the best other state of short period (spins opposed in none of the Pu–U pairs at 3.58 Å, none of U–U at 3.60 Å and all at 6.29 Å) lies 7.8 meV per U or Pu atom higher. An order that turns over less often, as with two layers up and two down, or unevenly, as with one spin in four, lies closer to parallel spins, at +3.3 meV per U or Pu atom with the full k-points, but isn't counted as the best other state. The list leaves out further states, from +23 up.", "The minority spin has a gap of 1.40 eV, with the Fermi level within 0.05 eV of its upper edge. DFT can miss strong correlation in the 5f bands of uranium and plutonium, so the real states at the Fermi level may be quite different.", "Spin–orbit coupling takes the ground state's density of states at the Fermi level from 0.21 to 0.26 per eV per atom."]}}